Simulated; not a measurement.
{"formula": "TiNb2O7", "space_group": "Cm", "property": "Seebeck coefficient against doping and temperature", "of": {"carriers": "electrons"}, "method": {"name": "Boltzmann equation at a constant relaxation time, on HSE06's bands with spin–orbit coupling, as our own script fitted them to its levels and r²SCAN's", "program": "The DFT code and BoltzTraP2 26.3.1", "known_error": "In our only tests with gaps over 1 eV in r²SCAN, on three oxides and TiCoSb, whose gaps reach 2.2 eV, it fell short of all 14 measured coefficients, typically by a third. Our checks add no k-points between the lines that a note describes, so a value can occasionally be off by several times what they show, above all where many bands cross near an edge, as in a supercell."}, "notes": ["Each mass is that of one parabolic band with as many electrons and the same conductivity or Seebeck coefficient.", "While one sign of carrier conducts, the coefficient depends on how the relaxation time changes with energy, and not on its length. The second set of values has scattering in proportion to the density of states, which in doped crystals missed measurements by more, nearly always falling short, and sometimes had the wrong sign.", "The highest power factor is sought among the dopings of 10¹⁷ to 10²¹ per cm³ that give the coefficient the carriers' own sign, and leave the Fermi level within 0.5 eV of the gap.", "Doping only moves the Fermi level in the static crystal's bands, which is crude at 10²¹ per cm³. Phonon drag and polarons are left out, and whether the crystal can be so doped or so heated isn't calculated.", "The remaining notes are on the crystal's structure and ground state.", "The gap in r²SCAN is typically 20 to 30% too narrow, by our tests."], "caution": "Some of these results are doubtful; see the notes after them.", "values": {"net_doping_per_cm3": [1e+18, 1e+19, 1e+20, 1e+21], "seebeck_coefficient_microvolt_per_K": {"300 K": [-499, -303, -130, -12], "600 K": [-584, -386, -195, -31], "900 K": [-624, -426, -230, -53]}, "seebeck_coefficient_with_scattering_by_density_of_states_microvolt_per_K": {"300 K": [-444, -249, -83, -18], "600 K": [-541, -344, -164, -26], "900 K": [-599, -401, -212, -34]}, "seebeck_coefficient_by_axis_microvolt_per_K": {"best conducting": {"300 K": [-506, -310, -139, -14], "600 K": [-599, -401, -210, -33], "900 K": [-639, -441, -245, -54]}, "second": {"300 K": [-492, -296, -118, 21], "600 K": [-556, -358, -161, -14], "900 K": [-584, -386, -186, -44]}, "third": {"300 K": [-474, -277, -91, null], "600 K": [-532, -334, -135, null], "900 K": [-564, -365, -166, -42]}}, "conductivity_over_relaxation_time_1e18_per_ohm_m_s": {"300 K": [0.032, 0.32, 3.0, 18], "600 K": [0.028, 0.28, 2.7, 18], "900 K": [0.025, 0.25, 2.4, 18]}, "conductivity_over_relaxation_time_by_axis_1e18_per_ohm_m_s": {"best conducting": {"300 K": [0.062, 0.62, 6.1, 51], "600 K": [0.06, 0.6, 5.9, 50], "900 K": [0.057, 0.57, 5.6, 47]}, "second": {"300 K": [0.025, 0.24, 2.2, 2.7], "600 K": [0.019, 0.19, 1.7, 3.5], "900 K": [0.014, 0.14, 1.3, 4.3]}, "third": {"300 K": [0.01, 0.1, 0.81, null], "600 K": [0.0067, 0.066, 0.54, null], "900 K": [0.0046, 0.045, 0.38, 0.99]}}, "fermi_level_above_the_conduction_band_bottom_eV": {"300 K": [-0.08, -0.02, 0.06, 0.33], "600 K": [-0.23, -0.11, 0.03, 0.34], "900 K": [-0.39, -0.21, -0.02, 0.33]}, "conductivity_mass_in_electron_masses": {"300 K": [0.87, 0.88, 0.93, 1.6], "600 K": [0.99, 1.0, 1.0, 1.6], "900 K": [1.1, 1.1, 1.2, 1.6]}, "seebeck_mass_in_electron_masses": {"300 K": [1.0, 1.0, 1.1, 0.39], "600 K": [1.0, 1.0, 0.99, 0.52], "900 K": [0.92, 0.92, 0.89, 0.59]}, "highest_power_factor_over_relaxation_time_1e10_W_per_m_K2_s": {"300 K": 5.1, "600 K": 10, "900 K": 14}, "doping_at_that_power_factor_per_cm3": {"300 K": 9e+19, "600 K": 1e+20, "900 K": 2e+20}, "seebeck_coefficient_at_that_power_factor_microvolt_per_K": {"300 K": -137, "600 K": -168, "900 K": -179}, "gap_of_these_bands_eV": 2.79}, "structure": {"cell": {"a": 20.539, "b": 3.77, "c": 12.015, "beta": 120.13}, "sites": [["Ti", "2a", 0, 0, 0], ["Ti", "2a", 0.0789, 0, 0.6451], ["Ti", "2a", 0.2908, 0, 0.3643], ["Nb", "2a", 0.11, 0, 0.3649], ["Nb", "2a", 0.1818, 0, 0.0055], ["Nb", "2a", 0.7069, 0, 0.6413], ["Nb", "2a", 0.8213, 0, 0.0083], ["Nb", "2a", 0.892, 0, 0.6343], ["Nb", "2a", 0.9248, 0, 0.3746], ["O", "2a", 0.0259, 0, 0.4222], ["O", "2a", 0.048, 0, 0.1972], ["O", "2a", 0.0995, 0, 0.0188], ["O", "2a", 0.1261, 0, 0.815], ["O", "2a", 0.1736, 0, 0.6023], ["O", "2a", 0.2067, 0, 0.3805], ["O", "2a", 0.2504, 0, 0.1974], ["O", "2a", 0.2936, 0, 1.003], ["O", "2a", 0.3708, 0, 0.5817], ["O", "2a", 0.4037, 0, 0.3845], ["O", "2a", 0.4991, 0, -0.0004], ["O", "2a", 0.598, 0, 0.6291], ["O", "2a", 0.6261, 0, 0.4234], ["O", "2a", 0.7103, 0, 0.0074], ["O", "2a", 0.7526, 0, 0.8136], ["O", "2a", 0.7898, 0, 0.6196], ["O", "2a", 0.8264, 0, 0.4044], ["O", "2a", 0.8776, 0, 0.1976], ["O", "2a", 0.9014, 0, 0.9899], ["O", "2a", 0.9494, 0, 0.8037], ["O", "2a", 0.9754, 0, 0.5872]], "relaxed_in": "r²SCAN", "starting_structure": "a calculated one from the Materials Project"}, "ground_state": {"method": "r²SCAN", "program": "dft", "energy_above_hull_meV_per_atom": 24, "magnetic_order": "none"}, "notes_on_the_results": {"notes": ["The bands are r²SCAN's, corrected by a fit to HSE06's own levels at 36 k-points. Near the edges the fit misses a point that is left out of it by about 2 meV, on average.", "The bands have a gap of 2.79 eV, against a gap of 1.90 eV in r²SCAN with spin–orbit coupling.", "Within 0.3 eV of their bottom, the conduction bands have minima at Γ (one valley).", "The sums count the calculated bands' states within 1.2 eV of the band edges, with BoltzTraP2's limit on the Fermi function's argument (fd._FD_XMAX) set to 60. For the second set, our script finds the mean squared velocity at each energy in bins of 0.005 meV, on up to eight randomly shifted k-meshes.", "BoltzTraP2 interpolated the bands from 313 k-points that symmetry leaves distinct, and misses further points near the edges by about 1 meV. The crystal's lattice planes lie up to 10.4 Å apart, so each k-point near a band edge was put on a line of 12 across the zone, at right angles to those planes. As a check, the sums were repeated with lines of half as many, and with a Fourier series that is smoother from one line to the next, each time with other random shifts. That changes the given tables of Seebeck coefficients and conductivities by 2% or less, with a coefficient's size taken as at least 86 μV/K and at most 500. The values along an axis are null wherever it conducts under 2% as well as the best, since the fit's errors of a few meV can exceed the bands' own dispersion along it.", "The values without an axis are for grains of all orientations side by side. In so low a symmetry the axes are the conductivity's principal ones, which are found anew at each doping and temperature. It can conduct under 5% as well along the third as it does at best, so the coefficient there is of little use.", "The remaining notes are on the crystal's structure and ground state.", "Another structure of this formula, one from the Materials Project in space group P1, lies 19 meV per atom below the crystal."]}, "run_times": {"this_property": ["r²SCAN+SOC single point with band energies, 7 runs (30 atoms, 24 k-points): from 32 s (bands at 6 k-points) to 1.8 min (bands at 36 k-points) on 16 vCPUs (AMD EPYC), summing to 9.4 min.", "Gaussian-process model of a hybrid's correction to the bands, 3 runs: 2 s each on 4 vCPUs (AMD EPYC), summing to 6 s.", "HSE06+SOC single point with band energies, 5 runs (30 atoms, 12 k-points, bands at 6 k-points, light settings): 2.9 to 3.4 min each on 32 vCPUs (AMD EPYC), summing to 16 min.", "r²SCAN+SOC single point with band energies, 4 runs (30 atoms, 24 k-points): from 82 s (bands at 51 k-points) to 5.0 min (bands at 50 k-points) on 16 vCPUs (Intel Xeon), summing to 12 min.", "BoltzTraP2, band interpolation and Boltzmann transport, 3 runs (30 atoms, 22 bands): from 20 s (313 irreducible k-points) to 23 s (199 irreducible k-points) on 4 vCPUs (AMD EPYC), summing to 64 s.", "BoltzTraP2, band interpolation and search for valleys (30 atoms, 22 bands, 118 irreducible k-points): 6 s on 4 vCPUs (AMD EPYC).", "Together these used 14 vCPU-hours."]}}